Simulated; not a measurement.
{"formula": "BeSe", "space_group": "F-43m", "property": "the gap and the moments in a hybrid functional", "method": {"name": "a hybrid functional, starting from the crystal as relaxed in r²SCAN", "program": "dft", "settings": {"hybrid": "PBE0"}, "run_in": "PBE0", "as_run": ["The DFT code calculated the crystal as relaxed in r²SCAN, with no atom moved, in PBE0, which has 25% exact exchange at every range, with the rest of exchange and correlation from PBE."], "in_general": "Bands and any moments are made self-consistent in the hybrid from the ground state's magnetic order, with atoms held and without spin–orbit coupling. The less a crystal screens, the more exact exchange it needs. In our tests against 125 nonmagnetic solids' measured gaps, HSE06 was mostly nearer where PBE0 gave under 5 eV, which averaged 0.5 too wide. PBE0 was nearer above. Beyond 6.5 eV both fell short. The DFT code gives the levels and the moments, and our own scripts find the band edges among them."}, "notes": ["The DFT code calculated the crystal as relaxed in r²SCAN, with no atom moved, in PBE0, which has 25% exact exchange at every range, with the rest of exchange and correlation from PBE."], "structure": {"cell": {"a": 5.163}, "sites": [["Be", "4a", 0, 0, 0], ["Se", "4c", 0.25, 0.25, 0.25]], "relaxed_in": "r²SCAN", "starting_structure": "a calculated one from the Materials Project"}, "values": {"band_gap_by_PBE0_in_eV": 4.18}, "notes_on_the_results": {"notes": ["Band gap (PBE0): 4.18 eV, indirect, from Γ to X. The least direct gap is 6.06 eV, at Γ. r²SCAN's own gap is 3.13 eV, and its least direct gap is 5.03 eV."]}, "run_times": {"this_calculation": ["PBE0 single point with band energies (2 atoms, 5×5×5 k-mesh, bands at 2 k-points): 3 s on 16 vCPUs (Intel Xeon)."]}}